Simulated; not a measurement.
{"formula": "VF4", "space_group": "Pbam", "property": "refractive index and optical absorption", "method": {"name": "r²SCAN+U+rVV10 by independent particles, moved to HSE06's gap, without excitons, local fields, phonons or spin–orbit coupling", "program": "dft", "known_error": "We have no test on magnets, and in our tests on 54 other crystals with direct gaps over 1.2 eV, it missed the refractive index measured below the gap by 3% on average."}, "notes": ["In a magnet one shift for all transitions is crude, and those within an ion's own shell, which colour many such crystals, are missing. Local fields would lower the index and the absorption most for light polarised perpendicular to its chains.", "The onsets share the error of HSE06's gap. In our tests on 44 magnetic insulators of 3d metals, HSE06 missed the measured gap, mostly an edge of absorption, by 0.7 eV on average, and was usually too wide.", "Coordinates of k are in the reciprocal axes of the conventional cell.", "The remaining notes are on the crystal's structure and ground state.", "In our tests on five chlorides and bromides, the gap in r²SCAN with a U was up to 1.5 eV too narrow. We have tested no fluoride, whose gap may be several eV too narrow.", "r²SCAN+U+rVV10 can choose the wrong magnetic order, or give one to a crystal that really has none.", "A U can give moments to a compound with one d electron that really has none, as it does the metal SrVO₃, and VO₂, whose ions really pair."], "caution": "Some of these results are doubtful; see the notes after them.", "structure": {"cell": {"a": 4.531, "b": 8.85, "c": 3.025}, "sites": [["V", "2a", 0, 0, 0], ["F", "4g", 0.2108, 0.3718, 0], ["F", "4h", 0.1759, 0.1031, 0.5]], "relaxed_in": "r²SCAN+U+rVV10 (U = 1 eV on V)", "starting_structure": "a calculated one from the Materials Project"}, "values": {"refractive_index_at_long_wavelengths": 1.68, "electronic_permittivity": 2.81, "refractive_index_at_589_nm": 1.7, "refractive_index_at_589_nm_by_polarisation": {"along a": 1.75, "along b": 1.7, "along c": 1.66}, "birefringence_at_long_wavelengths": 0.085, "birefringence_at_589_nm": 0.094, "abbe_number": 37, "onset_of_direct_absorption_at_1_per_μm_eV": 4.15, "onset_above_band_gap_eV": 0.15, "onset_of_direct_absorption_at_10_per_μm_eV": 6.26, "direct_absorption_at_589_nm_per_μm": 0, "efficiency_of_an_ideal_solar_cell_0.5_μm_thick_by_direct_absorption_percent": 0.0}, "ground_state": {"method": "r²SCAN+U+rVV10", "program": "dft", "energy_above_hull_meV_per_atom": 50, "magnetic_order": "ferromagnetic", "kind_of_order_is_decided_in_this_method": false}, "notes_on_the_results": {"notes": ["Every transition is moved up by 1.91 eV, which makes the least direct gap 4.12 eV, as in HSE06. The band gap in HSE06 is 4.00 eV, and without phonons nothing is absorbed between the two.", "The transition across r²SCAN+U+rVV10's least direct gap, at a point near k = (0.4, 0.06, 0.18), is forbidden or nearly so: its Kane energy 2|p|²/m is under 0.01 eV. The first transition at that point whose mean Kane energy is 1 eV or more lies 2.49 eV higher.", "Some polarisation reaches 1 per μm at 4.13 eV, but from 4.20 to 6.14 eV none does, and only at 6.20 eV do they all. By axis, it is first reached at 4.13 eV along a, 4.14 eV along b and 6.15 eV along c. In between, the strongest absorption falls back to 0.00 per μm, at 4.98 eV.", "Up to 11 eV, the mean ε₂, smoothed by 0.1 eV, has 5 peaks, of which the lowest in energy and the most prominent are 4.4 at 6.6 eV, 5.2 at 7.4 eV, 4.6 at 10.0 eV and 5.2 at 10.9 eV.", "A weaker band lies below the main absorption, and the onset at 1 per μm may be either's.", "The remaining notes are on the crystal's structure and ground state.", "The crystal lies 50 meV per atom above another structure of this formula, a measured one (COD 1539645) in space group P2_1/c.", "The magnetic order is undecided, since the lowest states are too close to rank with confidence."]}, "run_times": {"this_property": ["HSE06 single point with band energies (10 atoms, 64 k-points, bands at 4 k-points, spin-polarised): 19 s on 16 vCPUs (Intel Xeon).", "r²SCAN+U+rVV10 single point with independent-particle optics (10 atoms, 336 k-points, 168-point k-mesh for the optics, 80 bands, k·p interpolation between the k-points, spin-polarised): 22 s on 16 vCPUs (Intel Xeon).", "r²SCAN+U+rVV10 single point with independent-particle optics (10 atoms, 336 k-points, 1 k-point for the optics, 25 empty bands, spin-polarised): 14 s on 16 vCPUs (Intel Xeon).", "Together these used 15 vCPU-minutes."]}}